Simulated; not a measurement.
{"film": "amorphous In–Ga oxide (In:Ga = 1:5)", "defect": "one added H", "series": "Added H atoms in amorphous In–Ga oxide (In:Ga = 1:5), from site to site", "method": "Plane-wave PAW DFT in our DFT code, at the one k-point (¼, ¼, ¼) and at the film's own fixed lattice. r²SCAN found the structures, with the middle of a smooth cutoff at 330 eV in the searches and then at 540 eV. HSE06, DD-PBE0 and HISS are single points at those structures, at 510 eV. DD-PBE0 has 1/ε∞ = 0.298 of exact exchange, by the film's calculated ε∞, and HISS is a double range-separated hybrid. An even number of electrons was relaxed without spin, and then tested for a lower magnetic state in r²SCAN, but in the hybrids only at saddles with a narrow gap. \"HSE06, relaxed\" is no single point, but has each structure converged again in HSE06. At each charge DFT relaxed starting structures about the site, and for a full shell that stayed there a learned potential proposed more. The lowest form at the site was taken, which needn't be the lowest in the cell. Where hops were searched, it then settled, step by step, into any lower minimum that it reaches with its electrons kept, either over less than 0.2 eV or, if that minimum is no hop away, by a way no higher than its lowest hop. Values are for the settled form unless they say otherwise. H was searched throughout one sphere, of radius 3.5 Å about an O, so its forms lie at different places. At +1 it's a hydroxyl. At −1 it was searched as H⁻ on metal, and separately as a hydroxyl beside two electrons that metals trap within 4.2 Å of the H, and a level takes the lower of those in each method unless it says otherwise. That second search mostly began by drawing two metals together as the O between them made way. It had no learned potential, hops or settling, so how fast its form arises is unknown, and charge 0 wasn't started from it. A formation energy has the Fermi level at the conduction edge, counts O from ½O₂ and H from ½H₂ at rest, and has Kumagai and Oba's correction for a charge's images. A level (q/q′) is the Fermi level at which those charges tie. Levels are counted from the same method's conduction edge in the perfect cell, with its atoms at rest, so a negative one is in the gap and a positive one in the band. That edge is at Γ, from a 2×2×2 mesh. Electrons that spread over more than a quarter of the atoms are the band's, and give no value. Atoms' shares and charges, lengths and harmonic wavenumbers are r²SCAN's. A free energy adds the ideal gas and three modes for each atom that comes or goes, and no other change in the film's vibrations or edges. To see whether the glass itself had relaxed, each full shell's form was undone, with any missing O put back in the best of up to 25 holes. A form one hop away wasn't, and may include such a gain. It's the end of one of the lowest few hops, and others may end lower. In, Ga and Zn count as bonded to O within 2.65, 2.35 and 2.5 Å, and to H within 2.45, 2.2 and 2.25. A bond to O is broken or made if it passes that by 0.15 Å on both sides. Coordinates are in Å from the O, the vacant site, the H or the middle of two H.", "film's_making": "The film is modelled by 8 cubic, periodic and stoichiometric cells of 180 atoms, with no surface and no hydrogen of their own. A learned potential cooled each from a melt, at 10 K/ps from 1,900 to 700 K, at no pressure. r²SCAN relaxed the cells to zero pressure, though a cube keeps a shear stress of about 1 GPa, and aged them: it put a vacancy (neutral, and +2) or a proton at each O, or a hydride beside each metal atom, relaxed, undid that and relaxed again, and kept any form that was over 0.04 eV lower with no O–O or metal–metal bond. A wider search can still find lower ones. A sputtered or ALD film isn't made so, and its structure may differ.", "known_errors": "At 34 sites r²SCAN's search was repeated with twice the effort and another seed. Of their 60 forms, 49 kept their energy within 0.05 eV. Seven came out lower, by up to 0.4 eV (about 30% of r²SCAN's gap), and four higher, by up to 0.75. Forms in five compositions were relaxed again in cells eight times as large, in r²SCAN at the lower cutoff and with no new search. Some bare vacancies then gave their electrons to the band, and fell by 0.4 to 1.5 eV (30% of r²SCAN's gap or more), so the small cell can hold forms that a film wouldn't. They were all three neutral ones whose filled level lay within 0.3 eV of the conduction edge, three of 13 from there to 0.7, and seven of nine at +1 within 0.6, but none of 13 deeper forms. With electrons kept at the defect, 39 levels moved by 0.05 eV (root mean square; 4% of that gap), and 81 formation energies by 0.06, but 20 others, in which more than five atoms move over 0.5 Å, by 0.18 (15%). At the same structures, 16 r²SCAN levels differed in VASP by 0.04 eV, and 40 formation energies by 0.07 (root mean squares; 3 and 5% of the gap). From each method's conduction edge, 29 levels lay on average 0.57 eV higher in r²SCAN than in the RPA with G₀W₀'s edge, and 0.40 higher in HSE06 (19 and 14% of G₀W₀'s gap). DD-PBE0's and HISS's differed from the RPA's by 2 and 5% of it (root mean squares), though their gaps are 17% wider. Those tests were made before the hydroxyl was searched at −1. With about twice the starts its energy stayed within 0.05 eV at 17 of 24 sites, fell at six, by up to 0.3 eV (about 25% of r²SCAN's gap), and rose at one, by 0.4. A site then also starts from the whole cell's other minima, which lowered about one in eight, by a median of 0.3 eV and up to 1.2. Others may be missed by as much. In cells eight times as large, 20 forms with two electrons trapped beside one H were relaxed again too. Five of the nine whose filled level lay over r²SCAN's conduction edge or within 0.3 eV of it gave them to the band, but none of 11 deeper ones. With their electrons kept, their levels moved by 0.05 eV (root mean square; 3% of r²SCAN's gap). With the hydroxyl, 13 r²SCAN levels differed in VASP by 0.02 eV (2% of the gap), and 11 lay on average 0.57 eV over the RPA's, HSE06's 0.36 over, DD-PBE0's 0.04 under and HISS's 0.06 over (19, 12, 1 and 2% of G₀W₀'s gap). The correction for images puts its whole charge at the H, which by a model of two point charges lowers its level by about 0.02 eV.", "lab_check": "We found no measured thermodynamic level or formation energy of this defect in an amorphous film, so those and their trends with composition are unchecked. r²SCAN and HSE06 make H a shallow donor in crystalline ZnO, In₂O₃ and β-Ga₂O₃, as H or muonium is observed to be, while DD-PBE0 and HISS put its (+1/−1) level 0.3 eV under β-Ga₂O₃'s conduction edge. In dense amorphous InGaZnO₄ each method makes the lowest H⁺ stabler than the lowest H⁻ up to the conduction edge, in all eight cells, and in HSE06 no neutral atom was stable at any of 58 sites, as measured carriers and muons imply. A hydroxyl beside two trapped electrons, which was searched after that check, is stabler than the cell's lowest H⁺ at the edge in one of them in DD-PBE0 and HISS, and in none in r²SCAN or HSE06. With no bar set, H⁻'s filled level there (at the 50 or so sites where it stood out from the valence band) was on average 27% shallower in HSE06 than a measured state that grows with H but may be OH's, and 3 to 6% deeper in HISS and DD-PBE0. Five of hydrogen's harmonic wavenumbers in crystalline ZnO and In₂O₃ were 5.3% from measured ones in r²SCAN (root mean square, with the stretches' anharmonicity taken out), which just misses our bar of 5%. HSE06's gap of amorphous InGaZnO₄ is 21% under measured ones, and DD-PBE0's and HISS's are 8 to 9% over.", "cell": {"atoms": "In12 Ga60 O108", "side_Å": 12.98, "film's_density_g/cm³": 5.5}, "site": "cell 2, site 84, an O that was chosen at random, apart from its cell's others", "cell's_gap_eV": {"r²SCAN": 2.07, "HSE06": 3.18, "DD-PBE0": 4.38, "HISS": 4.22, "HSE06, relaxed": 3.21}, "calculated_static_permittivity_in_the_correction": 11.8, "charges": [{"charge": "+1", "starting_structures": "64, of which 24 went to another place or bonding", "hydrogen_is": "a hydroxyl", "hydrogen": [{"nearest_O_Å": 0.999, "next_O_Å": 1.73, "between_those_O_Å": 2.72, "nearest_O's_metals": "Ga at 1.91 Å (4 O), Ga at 1.97 Å (5 O)", "Bader_charge_e": 0.62}], "from_the_chosen_site_Å": 2.78, "film's_change": {"furthest_move": "O by 0.32 Å", "bonds_broken": "1 In–O"}, "atoms_within_3.5_Å_xyz": "H 0.00 0.00 0.00; O 0.65 -0.76 0.08; O -1.13 1.30 -0.14; Ga 0.41 -0.95 2.02; Ga 2.36 -0.13 -0.50; O -1.28 -0.32 2.08; Ga -1.74 0.66 -1.74; O 2.11 1.70 -0.54; O 1.35 0.93 2.32; In -0.09 3.08 0.05; O -0.33 0.98 -2.95; O -2.05 -1.15 -2.07; In -0.38 -2.50 -2.03; In -2.53 1.33 1.58; O -1.06 -3.18 -0.19", "H's_wavenumbers_cm⁻¹": [3075, 1215, 1002], "formation_energy_eV": {"r²SCAN": -0.28, "HSE06": -0.09, "DD-PBE0": 0.39, "HISS": 0.28, "HSE06, relaxed": -0.07}, "of_which_the_images'_correction_in_r²SCAN_eV": 0.12, "a_lower_form_one_hop_away": {"hop": "the proton moves to another O", "barrier_in_r²SCAN_eV": 0.63, "formation_energy_eV": {"r²SCAN": -0.43, "HSE06": -0.23, "DD-PBE0": 0.25, "HISS": 0.12, "HSE06, relaxed": -0.19}}}, {"charge": "0", "searched_without": "any start from the hydroxyl beside trapped electrons, which with one electron may be a form too, and the lowest", "starting_structures": "2, of which 1 trapped their charge elsewhere in the film and 1 gave electrons to the conduction band", "no_form": "r²SCAN found none here, and the hybrids weren't tried."}, {"charge": "−1", "searched_as": "H⁻ on metal", "starting_structures": "45, of which 14 went to another place or bonding and 10 gave electrons to the conduction band", "hydrogen_is": "H on metal", "hydrogen": [{"nearest_O_Å": 2.483, "its_metals": "In at 1.73 Å (4 O), In at 1.97 Å (5 O)", "Bader_charge_e": -0.38}], "from_the_chosen_site_Å": 3.06, "film's_change": {"furthest_move": "O by 1.98 Å", "move_over_0.5_Å": "4 O and 1 Ga", "bonds_broken": "1 In–O and 2 Ga–O", "bonds_made": "4 Ga–O"}, "atoms_within_3.5_Å_xyz": "H 0.00 0.00 0.00; In -1.33 -0.70 -0.86; In 1.49 -1.24 0.31; O 2.16 0.06 -1.22; O 1.08 -0.24 2.36; O 1.57 2.08 0.41; O -2.44 1.05 -0.12; O 0.79 -2.19 -1.59; O -2.19 -1.12 1.44; Ga 1.22 1.63 2.17; Ga 1.84 1.83 -1.56; O 0.13 -2.83 1.12; O -1.88 -0.14 -2.83; In -0.72 -1.78 2.81; O 0.34 2.11 -2.69; Ga 2.02 -1.16 -2.61", "H's_wavenumbers_cm⁻¹": [1782, 1047, 598], "highest_filled_Kohn–Sham_level_with_over_8%_on_H,_where_near_or_over_the_valence_edge_eV": {"HISS": -4.14}, "formation_energy_eV": {"r²SCAN": 1.29, "HSE06": 1.17, "DD-PBE0": 0.71, "HISS": 0.98, "HSE06, relaxed": 1.15}, "of_which_the_images'_correction_in_r²SCAN_eV": 0.08, "a_lower_form_one_hop_away": {"hop": "H moves among the metals", "barrier_in_r²SCAN_eV": 0.9, "formation_energy_eV": {"r²SCAN": 1.07, "HSE06": 0.9, "DD-PBE0": 0.41, "HISS": 0.55, "HSE06, relaxed": 0.87}}, "to_add_for_a_free_energy_eV": {"for its H, against 0.05 bar of H₂": {"100 °C": 0.33}}}, {"charge": "−1", "searched_as": "a hydroxyl beside two trapped electrons", "starting_structures": "96, of which 28 gave electrons to the conduction band, 34 went to another place or bonding and 3 trapped their charge elsewhere in the film", "hydrogen_is": "a hydroxyl", "hydrogen": [{"nearest_O_Å": 0.973, "next_O_Å": 2.01, "between_those_O_Å": 2.93, "nearest_O's_metals": "Ga at 1.98 Å (5 O), Ga at 2.24 Å (5 O), In at 2.27 Å (6 O)", "Bader_charge_e": 0.57}], "trapped_electrons": {"of_the_highest_filled_level": "In with 4 O has 30% (and gains 0.89 e), Ga with 4 O has 11% (and gains 0.25 e)", "closest_of_those_metals": "In–Ga at 2.64 Å, against 3.39 in the perfect film"}, "from_the_chosen_site_Å": 1.04, "film's_change": {"furthest_move": "O by 1.30 Å", "move_over_0.5_Å": "1 O and 1 In", "bonds_broken": "3 In–O", "bonds_made": "1 Ga–O"}, "atoms_within_3.5_Å_xyz": "H 0.00 0.00 0.00; O -0.20 -0.47 0.83; O 0.41 0.24 -1.95; Ga 1.46 -1.36 1.45; In -1.37 1.67 -1.26; Ga 0.76 -1.58 -1.81; O 0.30 2.57 -0.62; O 1.92 -1.94 -0.39; Ga -1.16 -2.46 0.48; In -0.91 0.77 2.59; O -2.29 1.31 1.13; O -0.78 -2.48 -1.35; O 2.42 0.22 1.68; In 2.15 2.06 0.44; O -2.71 0.14 -1.40; O 0.28 -2.77 1.74; O 0.86 2.29 2.28; O -2.78 -1.73 0.71; Ga 1.88 1.14 -2.66", "H's_wavenumbers_cm⁻¹": [3542, 960, 777], "trapped_electrons'_Kohn–Sham_level_eV": {"r²SCAN": -0.67, "HSE06": -1.29, "DD-PBE0": -2.31, "HISS": -1.84, "HSE06, relaxed": -1.37}, "formation_energy_eV": {"r²SCAN": 0.72, "HSE06": 0.49, "DD-PBE0": 0.04, "HISS": 0.29, "HSE06, relaxed": 0.46}, "of_which_the_images'_correction_in_r²SCAN_eV": 0.09, "to_add_for_a_free_energy_eV": {"for its H, against 0.05 bar of H₂": {"100 °C": 0.44}}, "relaxed_at_+1,_in_r²SCAN_at_the_lower_cutoff": {"over_the_form_given_at_+1_eV": 0.48, "film's_furthest_atom_from_its_first_place_Å": 0.43}}], "level_(+1/−1)_from_the_conduction_edge_eV": {"r²SCAN": 0.5, "HSE06": 0.29, "DD-PBE0": -0.18, "HISS": 0.0, "HSE06, relaxed": 0.26}, "that_level_with_each_form_at_−1_eV": {"searched as H⁻ on metal": {"r²SCAN": 0.79, "HSE06": 0.63, "DD-PBE0": 0.16, "HISS": 0.35, "HSE06, relaxed": 0.61}, "searched as a hydroxyl beside two trapped electrons": {"r²SCAN": 0.5, "HSE06": 0.29, "DD-PBE0": -0.18, "HISS": 0.0, "HSE06, relaxed": 0.26}}, "that_level_with_the_lower_forms_one_hop_away_eV": {"r²SCAN": 0.58, "HSE06": 0.36, "DD-PBE0": -0.11, "HISS": 0.08, "HSE06, relaxed": 0.32}, "stable_charge_at_the_conduction_edge,_before_any_hop": {"r²SCAN": "+1", "HSE06": "+1", "DD-PBE0": "−1", "HISS": "+1", "HSE06, relaxed": "+1"}, "those_methods_agree_on_it": false, "notes": ["In the first form at −1, the film doesn't go back once the defect is undone, but in r²SCAN stays 0.30 eV over where it began."], "note_on_the_runs": "A run of rough relaxations has up to four, with the time of all and the steps of the longest.", "run_times": ["rough r²SCAN relaxations of a search, in our DFT code, 62 runs (180 to 181 atoms): 104 to 3,618 s each on 4 vCPUs (AMD EPYC, AMD EPYC 9755, Intel Xeon).", "relaxations with a learned potential, and not DFT, 2 runs (181 atoms): 6 s each on one shared H100.", "r²SCAN relaxation and single point, in our DFT code, 5 runs (180 to 181 atoms): 180 to 403 s each on 8 vCPUs (AMD EPYC, AMD EPYC 9755, Intel Xeon).", "single points in HSE06, DD-PBE0, HISS, with the search for lower states, in our DFT code, 4 runs (180 to 181 atoms): 44 to 66 s each on one H100.", "HSE06 relaxation and single point, in our DFT code, 4 runs (180 to 181 atoms): 22 to 33 s each on one H100.", "r²SCAN force constants by finite differences, in our DFT code, 3 runs (181 atoms): 781 to 836 s each on 8 vCPUs (AMD EPYC 9755, Intel Xeon).", "the molecule H₂ in each method, in our DFT code (2 atoms): 52 s on one H200.", "single points in r²SCAN, HSE06, DD-PBE0, HISS, with the search for lower states, in our DFT code (180 atoms): 142 s on one H100.", "single points in HSE06, with the search for lower states, in our DFT code (180 atoms): 39 s on one H100."]}